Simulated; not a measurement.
{"formula": "Ti2TaZn2", "space_group": "I4/mmm", "property": "magnetic ground state among collinear orders", "method": {"name": "r²SCAN", "program": "dft", "known_error": "On metals with no moment on V to Ni or in an f shell in our tests, it told rightly whether a magnet has a net moment or is an antiferromagnet in 4 of 7, gave moments to 7 of 18 that have no magnetic order, and made weak magnets' moments several times too large. Its competing phases and elements may have used any of our builds. Put on one zero, their energies agreed within 0.13 meV per atom in nine of ten, but about one magnetic run in fifty ended in another state."}, "notes": ["The moments are spins alone, and a site's is that within a sphere whose radius is about 0.4 of its atom's shortest bond.", "The values with spin–orbit coupling rest on a further run, with no atom moved and the spins started along c. All the others leave it out.", "r²SCAN can give a metal moments that are too large, or that the real one lacks, and can choose the wrong order."], "caution": "Some of these results are doubtful; see the notes after them.", "structure": {"cell": {"a": 2.813, "c": 20.311}, "sites": [["Ti", "4e", 0, 0, 0.3886], ["Ta", "2a", 0, 0, 0], ["Zn", "4e", 0, 0, 0.2079]], "relaxed_in": "r²SCAN", "starting_structure": "a calculated one from the Alexandria database"}, "values": {"magnetic_order": "antiferromagnetic", "kind_of_order_is_decided_in_this_method": false, "net_moment_μB_per_formula_unit": 0.0, "site_moments_μB": {"Ti": [0.55, -0.55]}, "with_spin_orbit": {"sizes_of_spin_moments_μB": {"Ti": 0.58}}, "without_it_on_the_same_k_points": {"sizes_of_spin_moments_μB": {"Ti": 0.57}}, "list_of_orders": [{"order": "the ground state's order (spins opposed in none of the Ti–Ti pairs at 2.79 Å, all at 4.56 Å and none at 5.99 Å)", "energy_meV_per_magnetic_atom": -2.8}, {"order": "spins opposed in none of the Ti–Ti pairs at 2.79 Å, all at 4.56 Å and all at 5.99 Å", "energy_meV_per_magnetic_atom": -2.0}, {"order": "spins opposed in none of the Ti–Ti pairs at 2.79 Å, none at 4.56 Å and all at 5.99 Å", "energy_meV_per_magnetic_atom": -1.3}, {"order": "parallel spins", "energy_meV_per_magnetic_atom": 0}, {"order": "spins opposed in all of the Ti–Ti pairs at 2.79 Å, none at 4.56 Å and half at 5.99 Å", "energy_meV_per_magnetic_atom": 16.8}]}, "ground_state": {"method": "r²SCAN", "program": "dft", "energy_above_hull_meV_per_atom": 108}, "notes_on_the_results": {"notes": ["By their coarse meshes of k-points, the list's energies can be several meV off.", "The crystal's relaxation began in space group C2/c with 10 atoms in the primitive cell, and ended within 0.03 Å of the higher symmetry of space group I4/mmm.", "The magnetic order is undecided, since the lowest states are too close to rank with confidence. One of them has a net moment of 1.3 μB per formula unit, and the values are for another. Spins are parallel out to 3.98 Å, and opposed in all of the Ti–Ti pairs at 4.52 Å and in all at 5.33 Å. The spins form (001) layers 4.5 to 5.6 Å apart, two up and two down.", "This is the lowest state found from 15 collinear starts. The list's distances and energies, per Ti, are from rougher runs with fewer k-points, on the structure relaxed from parallel spins. With the two compared states relaxed and with the full k-points, this state lies 2.3 meV per Ti below parallel spins. The list leaves out further states, from +5.5 up."]}}